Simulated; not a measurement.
{"formula": "C6H11NO4", "space_group": "C2", "property": "effective masses", "method": {"name": "r²SCAN+rVV10 without spin–orbit coupling or phonons, as the bare bands' conductivity masses, averaged over each edge's carriers at 300 K", "program": "The DFT code and BoltzTraP2 26.3.1"}, "notes": ["A carrier's mass is the harmonic mean over directions.", "The distance to the next band is the least at one k-point, among the states within 0.1 eV of the edge.", "A density-of-states mass gives the effective density of states at 300 K, and can lie under the conductivity mass where a band isn't parabolic.", "Values are capped at 50 mₑ. A heavier mass is only rough, and the interpolation's noise can make it far too light.", "Coordinates of k are in the reciprocal axes of the conventional cell.", "The remaining notes are on the crystal's structure and ground state.", "In a crystal of molecules, the gap in r²SCAN+rVV10 was typically 35 to 45% narrower than by G₀W₀ in our tests."], "structure": {"cell": {"a": 10.206, "b": 4.518, "c": 15.824, "beta": 102.1}, "sites": [["C", "4c", 0.051, 0, 0.2739], ["C", "4c", 0.0849, 0.1328, 0.7665], ["C", "4c", 0.1264, 0.1833, 0.3475], ["C", "4c", 0.1524, 0.9762, 0.8496], ["C", "4c", 0.1596, 0.7978, 0.5697], ["C", "4c", 0.2162, 0.6299, 0.1101], ["H", "4c", -0.0049, 0.806, 0.9011], ["H", "4c", 0.0099, 0.1787, 0.9087], ["H", "4c", 0.04, 0.7776, 0.2993], ["H", "4c", 0.0715, 0.3656, 0.7814], ["H", "4c", 0.0581, 0.727, 0.5696], ["H", "4c", 0.1148, -0.0226, 0.2269], ["H", "4c", 0.1205, -0.0432, 0.9757], ["H", "4c", 0.1715, 1.0352, 0.5815], ["H", "4c", 0.1517, 0.1268, 0.721], ["H", "4c", 0.1731, 0.7445, 0.8387], ["H", "4c", 0.1866, 0.7402, 0.5087], ["O", "4c", 0.0764, 0.3548, 0.3906], ["O", "4c", 0.1088, 0.5195, 0.1236], ["O", "4c", 0.2263, 0.863, 0.0689], ["O", "4c", 0.2416, 0.6338, 0.6397], ["N", "4c", 0.0632, -0.0161, 0.9131]], "relaxed_in": "r²SCAN+rVV10", "starting_structure": "a measured one from the Crystallography Open Database"}, "values": {"electron_mass_mₑ": 3.7, "electron_masses_by_direction_mₑ": {"along b": 3.0, "at 24° from the normal to the bc plane": 3.1, "at 5° from [10−1]": 6.4}, "electron_density_of_states_mass_mₑ": 3.1, "effective_density_of_conduction_states_at_300_K_per_cm3": 1.4e+20, "conduction_bottom_at": "zone-boundary point k = (1, 0, −0.5)", "distance_to_the_next_conduction_band_eV": 0.09, "hole_mass_mₑ": 4.9, "hole_masses_by_direction_mₑ": {"along a": 2.0, "along b": 9.8, "normal to the ab plane": "over 50"}, "hole_density_of_states_mass_mₑ": 9.7, "effective_density_of_valence_states_at_300_K_per_cm3": 7.5e+20, "valence_top_at": "zone-boundary point k = (1, 0, 0)", "distance_to_the_next_valence_band_eV": 0.07}, "ground_state": {"method": "r²SCAN+rVV10", "program": "dft", "energy_above_hull_meV_per_atom": 137, "magnetic_order": "none"}, "notes_on_the_results": {"notes": ["The valence band comes within 0.02 eV of its top at the zone-boundary point k = (1, 0, −0.5) too.", "Holes, whose edge lies at the zone-boundary point k = (1, 0, 0): 1.96 mₑ along a, 9.75 along b and 3000 normal to the ab plane, with a harmonic mean of 4.90. Their band comes within 0.02 eV of that edge at the zone-boundary point k = (1, 0, −0.5), where the gap counts as direct. Their density-of-states mass, with all bands and valleys, is 9.66 mₑ. At the edge's own wavevector, the next band lies 0.18 eV lower. Among the states within 0.1 eV of the edge, that vertical distance falls to about 0.07 eV.", "The remaining notes are on the crystal's structure and ground state.", "Its volume ends 9% smaller and its cell's c ends 8% shorter than in the measured structure from which it began. The calculation leaves out thermal and zero-point expansion."], "on_the_method": {"known_error": "We have no test on crystals of molecules or on bands as narrow as its electrons' and holes', whose masses depend strongly on the functional, and whose real carriers often hop as small polarons."}}, "run_times": {"this_property": ["r²SCAN+rVV10 single point with band energies, 5 runs (44 atoms, 30 k-points): from 10 s (bands at 50 k-points) to 77 s (bands at 320 k-points) on 16 vCPUs, summing to 2.9 min.", "BoltzTraP2, band interpolation and Boltzmann transport (44 atoms, 7 bands, 295 irreducible k-points): 4 s on 4 vCPUs (AMD EPYC).", "Together these used 47 vCPU-minutes."]}}